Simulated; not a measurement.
{"formula": "V4Mn3Rh", "space_group": "P4/mmm", "property": "magnetic ground state among collinear orders", "method": {"name": "r²SCAN", "program": "dft", "known_error": "On metals of V to Ni other than oxides and halides in our tests, it told rightly whether a magnet has a net moment or is an antiferromagnet in 82 of 96, made strong magnets' net moments 14% too large on average, and gave moments to 13 of 22 that have no magnetic order. Its competing phases and elements may have used any of our builds. Put on one zero, their energies agreed within 0.13 meV per atom in nine of ten, but about one magnetic run in fifty ended in another state."}, "notes": ["The moments are spins alone, and a site's is that within a sphere whose radius is about 0.4 of its atom's shortest bond.", "A label such as Mn1 counts that element's sites, in the structure's order.", "The polarisation is averaged over about 0.1 eV.", "Moments that are too large can reverse the polarisation's sign, as they do in iron.", "In our tests r²SCAN made most magnetic metals' net moments too large, a few by over half. A weak moment can be several times too large, and even a large one may not be real.", "r²SCAN's large moments on V made several metals' volumes over 5% too large in our tests."], "caution": "Some of these results are doubtful; see the notes after them.", "structure": {"cell": {"a": 4.238, "c": 6.044}, "sites": [["V", "4i", 0, 0.5, 0.2465], ["Mn", "1a", 0, 0, 0], ["Mn", "1b", 0, 0, 0.5], ["Mn", "1c", 0.5, 0.5, 0], ["Rh", "1d", 0.5, 0.5, 0.5]], "relaxed_in": "r²SCAN", "starting_structure": "a calculated one from the Alexandria database"}, "values": {"magnetic_order": "ferrimagnetic", "kind_of_order_is_decided_in_this_method": true, "net_moment_μB_per_formula_unit": 0.3, "magnetisation_T": 0.032, "site_moments_μB": {"V": 1.91, "Mn1": -2.88, "Mn2": -2.95, "Mn3": -2.84, "Rh": -0.17}, "spin_polarisation_at_fermi_level_percent": 30, "list_of_orders": [{"order": "the ground state's order (spins opposed in all of the Mn1–V pairs at 2.59 Å and none of the Mn2–Mn2 pairs at 4.24 Å)", "energy_meV_per_magnetic_atom": 0}, {"order": "no moments", "energy_meV_per_magnetic_atom": 245}, {"order": "spins opposed in all of the Mn2–Mn2 pairs at 4.24 Å (no moment on V and 2.3 μB on only 1/3 of the Mn)", "energy_meV_per_magnetic_atom": 250}]}, "ground_state": {"method": "r²SCAN", "program": "dft", "energy_above_hull_meV_per_atom": 57}, "notes_on_the_results": {"notes": ["By their coarse meshes of k-points, the list's energies can be several meV off.", "Spins are opposed in all of the Mn1–V pairs at 2.59 Å and in all of the Mn3–V pairs at 2.59 Å.", "This is the lowest state found from 35 collinear starts. The list's distances and energies, per V or Mn atom, are from rougher runs with fewer k-points, on the structure relaxed from parallel spins. Some spins of a parallel start turned over by themselves, so there is no relaxed parallel state to compare with."]}}